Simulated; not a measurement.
{"formula": "PbZrO4", "space_group": "I4_1/a", "property": "point defect", "of": {"defect": "Pb vacancy"}, "method": {"name": "HSE06 supercell at one k-point, with the atoms held where r²SCAN left them after a search in PBEsol, and corrected for its size", "program": "VASP 6.6.1, with our DFT code for the band gap and the permittivities, and pydefect 0.10.1 for the correction"}, "notes": ["Only the nearest neighbours are listed, so longer bonds may be left out.", "The remaining notes are on the crystal's structure and ground state.", "The gap in r²SCAN is typically 20 to 30% too narrow, by our tests."], "caution": "Some of these results are doubtful; see the notes after them.", "values": {"host_band_gap_eV": 2.97, "stable_charges": null, "transition_levels": [{"charges": "+4/+1", "above_valence_band_eV": null, "below_conduction_band_eV": null}, {"charges": "+1/0", "above_valence_band_eV": 1.75, "below_conduction_band_eV": 1.22}, {"charges": "0/-1", "above_valence_band_eV": 1.95, "below_conduction_band_eV": 1.02}, {"charges": "-1/-4", "above_valence_band_eV": null, "below_conduction_band_eV": null}]}, "structure": {"origin_choice": 2, "cell": {"a": 5.209, "c": 10.763}, "sites": [["Pb", "4a", 0, 0.25, 0.125], ["Zr", "4b", 0, 0.25, 0.625], ["O", "16f", 0.2166, 0.0267, 0.7816]], "relaxed_in": "r²SCAN", "starting_structure": "a calculated one from the Open Quantum Materials Database"}, "ground_state": {"method": "r²SCAN", "program": "our DFT code", "energy_above_hull_meV_per_atom": 47, "magnetic_order": "none"}, "notes_on_the_results": {"notes": ["Charges from +4 to −4 were calculated, in a supercell of 60 atoms whose images lie 9.8 Å apart. There, at one mean-value k-point, away from Γ, VASP relaxed 67 defect structures with PBEsol, and then, with r²SCAN, the best at each charge that the defect held. A relaxation stops, often at its first step in the second functional, once it is predicted to gain under 4 meV more in the first or 8 meV in the second, and that gain is counted. One that runs out of steps may have up to 50 meV left. The size correction (after Kumagai and Oba) uses a static permittivity taken as 172 to 197 by axis. In our DFT code's perturbation theory with r²SCAN a polar vibration is too near zero in frequency to fix the permittivity, and that vibration is taken as real and very soft.", "VASP then ran HSE06 on nine of the defect's structures and on the perfect cell, with the atoms held. Those are the states that were stable in r²SCAN or might become so, and the hybrid hasn't tested any other charge. The valence-band top is the perfect cell's highest level, moved by r²SCAN's step from its k-point to the true top, and the gap of 3.0 eV is HSE06's by our DFT code. These values leave out spin–orbit coupling, which widens the ground state's gap by 0.02 eV.", "The study in r²SCAN has these doubts. The closed shell at a charge of +2 came out unstable beside a stable open one, from whose structure it wasn't started. So a lower form or spin of it may have been missed, and its energy and levels aren't settled. The closed shell at a charge of −2 came out unstable beside a stable open one, from whose structure it wasn't started. So a lower form or spin of it may have been missed, and its energy and levels aren't settled. That charge may be the lowest in mid-gap, so the energy there isn't settled. The hybrid ran only on its structures, so a level beside a charge of +2 and −2 isn't settled here either.", "As the Fermi level rises through the gap, the defect's charge seems to go from +4 to +1, then 0, then −1, then −4. (+4/+1) isn't settled, and came out 1.58 eV above the valence-band top and 1.40 eV below the conduction-band bottom. It takes more than one electron at once (negative U), and there the charge +3 lies 0.58 eV higher and +2 lies 0.26 eV higher. (+1/0) lies 1.75 eV above the valence-band top and 1.22 eV below the conduction-band bottom. (0/−1) lies 1.95 eV above the valence-band top and 1.02 eV below the conduction-band bottom. (−1/−4) isn't settled, and came out 1.99 eV above the valence-band top and 0.99 eV below the conduction-band bottom. It takes more than one electron at once (negative U), and there the charge −2 lies 0.14 eV higher and −3 lies 1.49 eV higher.", "Counting from the valence-band top, the study from r²SCAN's energies, in the same gap, has (+4/+1) at 1.38 eV; (+1/0) at 1.78 eV; (0/−1) at 1.85 eV; (−1/−4) at 1.89 eV. Not all of that study's levels are settled.", "At a charge of −4, its 4 nearest O (at first 2.09 Å away) move about 0.25 Å outwards. At a charge of −1, with one unpaired electron and 91% of the atoms' spin on two O, one O atom nearby moves 1.2 Å, and then has 1 O at 1.31 Å, while one other O atom moves 0.9 Å. At a charge of 0, one O atom nearby moves 2.6 Å, into the empty site, and then has 2 O at 1.44 Å. At a charge of +1, with one unpaired electron and 80% of the atoms' spin on two O, one O atom nearby moves 2.5 Å, into the empty site, and then has 2 O at 1.34 to 1.38 Å. At a charge of +4, one O atom nearby moves 1.2 Å away from the site, and then has 1 O at 1.43 Å, while 3 other O atoms move 1.1 to 1.2 Å away from the site, and 8 atoms have between them formed 4 O–O bonds of 1.43 Å.", "At a charge of +1, HSE06 leaves a force of 1.5 eV/Å, net of any in the perfect cell, on an atom, so that state might gain up to some tenths of an eV by relaxing.", "At a charge of +4 and −1 at least one starting structure didn't settle, or rearranged the whole cell, and is left out. At a charge of −2 or above, the vacancy's holes can bond the anions around it in many ways. So further starting structures brought those anions together, or moved one towards the empty site. The most promising new structures, if any, were also relaxed in r²SCAN, and count where it finds them clearly lower. A still lower one isn't ruled out.", "The charge 0 is stable by only 0.10 eV, which is within this method's error, so it may not be stable at all. In such a compound of Pb, HSE06's gap may be too wide as well as too narrow, and the levels' depths err with it."], "on_the_method": {"known_error": "This sort of defect wasn't checked systematically, but donors' levels deeper than 0.1 eV were 0.3 eV from measured ones on average, and anion vacancies' 0.5 eV."}}, "run_times": {"this_property": ["Our DFT code, r²SCAN single point (12 atoms, 75 k-points): 10 s on 4 vCPUs (Intel Xeon 6975P-C).", "Our DFT code, HSE06 single point (12 atoms, 75 k-points): 20 s on 16 vCPUs (AMD EPYC).", "Our DFT code, r²SCAN single point with band energies (12 atoms, 128 k-points, bands at 4 k-points): 8 s on 4 vCPUs (AMD EPYC).", "Our DFT code, r²SCAN DFPT Γ-point phonons, permittivity and Born charges with their ground state (12 atoms, 5×5×5 k-mesh, further k-points of its own for the field's response): 4 s on one H100 GPU.", "Our DFT code, r²SCAN DFPT Γ-point phonons with their ground state (12 atoms, 432 k-points): 5 s on one H100 GPU.", "pydefect, finite-size charge corrections, 78 runs: 2 to 3 s each on 4 vCPUs, summing to 2.7 min.", "Its runs, timed or not, include those on the perfect crystal, and the semilocal search for the defect's structures."]}}